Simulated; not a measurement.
{"subject": "Diffusion of one P adatom on Rh(100)", "series": ["Adatoms on Rh(100), in which the adatom changes", "P adatoms on metals' fcc (100) faces, in which the substrate's metal changes"], "substrate": "The cell has Rh₈₀ and one adatom, in 10.71 × 10.71 Å at 90°, and is 23.1 Å high. It was cut from the fcc crystal (a = 3.788 Å in r²SCAN+rVV10), with close-packed rows along x, and its lowest 32 atoms are held. The clean slab was relaxed in each semilocal method, also from one random shake, which found nothing lower by over 0.02 eV. No other reconstruction was tried, whatever the real face does.", "method": {"r²SCAN+rVV10": "Plane-wave PAW in the DFT code, with a cutoff of 450 eV (the middle of a smooth one), 3 × 3 k-points centred on Γ, Gaussian smearing of 0.15 eV extrapolated to zero, and a dipole correction. Sites and saddles were run without spin, unless a test of each found a lower magnetic state. Each site and saddle is converged to 0.03 eV/Å on DFT's own forces, and each saddle's DFT curvature along its path is negative or nearly zero, unless a doubt says otherwise. Forces had an SCF tolerance of 1e-6 eV an atom, which is looser than the default. Each energy had the default, and the program's search for lower electronic states.", "PBEsol": "Converged in the same way at its own lattice constant (-0.2%), with a cutoff of 420 eV. Its points began at r²SCAN+rVV10's, and it had no search of its own for other sites or paths.", "RPBE": "Converged in the same way at its own lattice constant (+1.7%), with a cutoff of 420 eV. Its points began at r²SCAN+rVV10's, and it had no search of its own for other sites or paths.", "search": "The learned potential PET-MAD-S v1.6.0, corrected to this case's 7 r²SCAN+rVV10 points, proposed the structures. From 5 unlike places it found 1 site and traced 1 path between sites. Exchange with the surface's atoms isn't covered. Every energy here is DFT's, but which sites a saddle joins, and the stability of each point in other directions, rest on that corrected potential.", "left_out": "The energies have no zero-point or thermal part, and no spin–orbit coupling. The cell is neutral, and the surface has no defects but those named."}, "known_errors": ["Against 87 measured barriers on flat faces, mostly of metals, r²SCAN+rVV10's median error is 26% (0.08 eV), more often too high than too low, which misses our mark of 20%. Between cases that share an adatom or a substrate and differ by over 0.1 eV, it has the right order in 169 of 186 pairs, with a mean error of 47% of the mean difference. The measurements have errors too, and those of different laboratories sometimes differ severalfold. On the 67 that all three have, the median errors are 25% in r²SCAN+rVV10, 26% in PBEsol and 19% in RPBE.", "Against 26 measured adsorption energies of metal atoms, nearly all on metals, r²SCAN+rVV10's median error is 26% (0.53 eV; always guessing the measured median gives 15%), and it binds too strongly in 21. That misses our mark of 10%.", "A harder search from other starts, begun on another potential, was made for 24 random cases of this sort. It changed none of 31 barriers by over 0.03 eV, and 2 more had a value in only one of the searches. Rearranged structures are only met by chance, and it met one over 0.1 eV below the usual search's lowest in 1 of those cases. In one its lowest site was 1.6 eV (20%) higher.", "In 15 random cases on flat metals, two more layers with a finer k-mesh and more vacuum changed barriers by a mean of 0.01 eV (2% of their mean size) and at most 0.03 eV, and adsorption energies by a mean of 0.04 eV (1% or less of their mean size) and at most 0.14 eV. In 1 case the larger cell gave no barrier. In one more the two cells' lowest sites were unlike structures, 2.8 eV apart.", "In 11 random cases on flat metals, a wider cell changed barriers by a mean of 0.01 eV (3% of their mean size) and at most 0.07 eV, and adsorption energies by a mean of 0.04 eV (1% of their mean size) and at most 0.11 eV. In one more the two cells' lowest sites were unlike structures, 1.1 eV apart."], "meanings": "An adsorption energy is from the clean slab and the free atom, and is negative where the atom binds. A barrier for hopping is the highest saddle on the lowest route that was found from the adatom's lowest site to a copy of it, less that site's energy. A structure counts as rearranged, and not as a site, if an atom of the slab has left its place, or if the adatom lies over 2 Å below where it would touch the slab from above (by covalent radii).", "doubts": ["Some of these results are doubtful; see the notes after them."], "energies_eV": {"barrier for hopping, in the easiest direction": {"r²SCAN+rVV10": 1.421, "PBEsol": 1.466, "RPBE": 1.297}, "adsorption energy": {"r²SCAN+rVV10": -6.619, "PBEsol": -6.913, "RPBE": -5.835}}, "agreement_between_methods": ["The barrier for hopping spans 0.169 eV among these 3 methods, or 12% of their mean size.", "The adsorption energy spans 1.078 eV among these 3 methods, or 17% of their mean size.", "They agree on the sign of each energy that more than one of them gives."], "rates_per_second": {"about": "At 25, 100, 250 and 400 °C, for crossing one copy of that saddle from the site that its barrier counts from, by transition-state theory with no tunnelling or recrossing. Every method takes r²SCAN+rVV10's prefactors, which treat the adatom alone, on a held slab, as a quantum harmonic oscillator. The prefactors haven't been checked against measurements, and an error of 0.1 eV in a barrier changes a rate 49-fold at 25 °C and 5.6-fold at 400 °C.", "hopping, in the easiest direction": {"prefactor": "6.1e12, 6.1e12, 6.0e12, 6.0e12 (from vibrations of 8.1, 8.7 and 8.7 THz at the site, and 8.9 and 11.5 THz across the saddle)", "r²SCAN+rVV10": "5.8e-12, 3.9e-7, 1.2e-1, 1.4e2", "PBEsol": "1.0e-12, 9.6e-8, 4.5e-2, 6.4e1", "RPBE": "7.2e-10, 1.8e-5, 1.9e0, 1.2e3", "fastest_over_slowest": "7.2e2, 1.9e2, 42, 18"}}, "routes_in_r²SCAN+rVV10": {"barrier for hopping, in the easiest direction": "Routes of this height span the whole plane. On the corrected potential one of them has 1 move, of 2.7 Å, and advances by (0.0, 2.7) Å."}, "sites_and_saddles_in_r²SCAN+rVV10": {"lowest site": {"place": "a fourfold hollow", "nearest_neighbours_A": "4 Rh at 2.28", "height_over_the_clean_slab's_outermost_atom_A": 1.26, "most_displaced_atom_of_the_slab": "Rh, by 0.10 Å", "adatom's_Bader_charge_e": 0.05, "adatom's_Hirshfeld_moment_muB": 0.0, "change_in_the_work_function_eV": 0.05, "atoms_around_the_adatom_A": "P 0.00 0.00 0.00; Rh -1.38 1.38 -1.18; Rh 1.38 1.38 -1.18; Rh -1.38 -1.38 -1.18; Rh 1.38 -1.38 -1.18; Rh 0.00 0.00 -3.05; Rh -2.68 0.00 -3.06; Rh 2.68 0.00 -3.06; Rh 0.00 2.68 -3.06; Rh 0.00 -2.68 -3.06"}, "saddle of the hop": {"energy_over_the_lowest_site_eV": 1.421, "place": "a bridge", "nearest_neighbours_A": "2 Rh at 2.16", "height_over_the_clean_slab's_outermost_atom_A": 1.73, "most_displaced_atom_of_the_slab": "Rh, by 0.12 Å", "adatom's_Bader_charge_e": 0.17, "adatom's_Hirshfeld_moment_muB": 0.0, "change_in_the_work_function_eV": 0.02, "adatom's_rough_share_of_the_motion_along_the_path": 0.97, "atoms_around_the_adatom_A": "P 0.00 0.00 0.00; Rh 1.41 0.00 -1.63; Rh -1.41 0.00 -1.63; Rh -1.34 2.69 -1.72; Rh 1.34 2.69 -1.72; Rh -1.34 -2.69 -1.72; Rh 1.34 -2.69 -1.72; Rh 0.00 1.34 -3.53; Rh 0.00 -1.35 -3.53"}}, "clean_surface": {"work_function_eV": {"r²SCAN+rVV10": 5.21, "PBEsol": 5.24, "RPBE": 4.9}, "top_layer's_d_band_centre_from_the_Fermi_level_eV": {"r²SCAN+rVV10": {"Rh": -1.83}}}, "free_atom": {"moment_muB": {"r²SCAN+rVV10": 3.0, "PBEsol": 3.0, "RPBE": 3.0}}, "notes_on_the_results": {"doubts": ["For the lowest site, saddle of the hop and clean slab, the program warned in r²SCAN+rVV10 that it couldn't rule out a lower magnetic state."]}, "run_times": ["r²SCAN+rVV10 relaxation of a bulk metal in the DFT code (1 atoms): 9 s on 8 vCPUs (AMD EPYC).", "r²SCAN+rVV10 relaxation of a clean slab (80 atoms): 1,579 s on 16 vCPUs (AMD EPYC).", "search for sites and paths on the learned potential PET-MAD-S v1.6.0 (81 atoms): 70 s on 8 vCPUs (Intel Xeon).", "r²SCAN+rVV10 single points that steer the search in the DFT code (81 atoms): 14 s on one H100.", "search for sites and paths on the learned potential PET-MAD-S v1.6.0, corrected to the DFT points so far, 2 runs (81 atoms): 143 to 168 s each on 8 vCPUs (Intel Xeon).", "r²SCAN+rVV10 points that settle a minimum, and its search for lower states, in the DFT code (81 atoms): 98 s on one H100.", "r²SCAN+rVV10 points that settle a saddle, and its search for lower states, in the DFT code (81 atoms): 139 s on one H100.", "r²SCAN+rVV10 single point of a clean slab, with the search for lower states, in the DFT code (80 atoms): 1,683 s on 16 vCPUs (AMD EPYC).", "r²SCAN+rVV10 states of a free atom in the DFT code (1 atoms): 36 s on 8 vCPUs (AMD EPYC).", "r²SCAN+rVV10 single points for the adatom's vibrations in the DFT code, 2 runs (81 atoms): 22 to 24 s each on one H100.", "PBEsol relaxation of a bulk metal in the DFT code (1 atoms): 8 s on 8 vCPUs (AMD EPYC).", "PBEsol relaxation of a clean slab, 2 runs (80 atoms): 23 to 301 s each on 16 vCPUs (AMD EPYC).", "PBEsol single point of a clean slab, with the search for lower states, in the DFT code (80 atoms): 259 s on 16 vCPUs (AMD EPYC).", "PBEsol states of a free atom in the DFT code (1 atoms): 12 s on 8 vCPUs (AMD EPYC).", "PBEsol points that settle a minimum, and its search for lower states, in the DFT code (81 atoms): 51 s on one H100.", "PBEsol points that settle a saddle, and its search for lower states, in the DFT code (81 atoms): 34 s on one H100.", "RPBE relaxation of a bulk metal in the DFT code (1 atoms): 8 s on 8 vCPUs (AMD EPYC).", "RPBE relaxation of a clean slab, 2 runs (80 atoms): 21 to 274 s each on 16 vCPUs (AMD EPYC).", "RPBE single point of a clean slab, with the search for lower states, in the DFT code (80 atoms): 300 s on 16 vCPUs (AMD EPYC).", "RPBE states of a free atom in the DFT code (1 atoms): 13 s on 8 vCPUs (AMD EPYC).", "RPBE points that settle a minimum, and its search for lower states, in the DFT code (81 atoms): 30 s on one H100.", "RPBE points that settle a saddle, and its search for lower states, in the DFT code (81 atoms): 35 s on one H100."]}